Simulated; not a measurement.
{"formula": "NbC", "space_group": "Fm-3m", "property": "the optical frequencies, with the atoms that move in each", "method": {"name": "lattice dynamics at Γ, starting from the crystal as relaxed in r²SCAN-L", "program": "VASP 6.6.1", "run_in": "r²SCAN-L", "as_run": ["VASP calculated the vibrations at Γ from displacements in r²SCAN-L, for the relaxed crystal."], "in_general": "The harmonic frequencies at the zone centre of the primitive cell are calculated in the ground state's own method and magnetic order, for a metal or an insulator. They leave out the longitudinal shift, anharmonicity and the rest of the zone, so they can't show that a crystal is stable. Against 15 or more crystals' measurements, r²SCAN's and HSE06's highest frequency was typically 2 or 3% off, more if soft. Our DFT code gives the force constants, or VASP the forces on displaced atoms, from which our own scripts take them. The scripts impose the crystal's symmetry and the acoustic sum rule, and find the modes."}, "notes": ["VASP calculated the vibrations at Γ from displacements in r²SCAN-L, for the relaxed crystal."], "structure": {"cell": {"a": 4.486}, "sites": [["Nb", "4a", 0, 0, 0], ["C", "4b", 0.5, 0.5, 0.5]], "relaxed_in": "r²SCAN-L", "starting_structure": "a measured one from the Crystallography Open Database"}, "values": {"lowest_optical_vibration_at_Γ_in_cm⁻¹": 506, "highest_vibration_at_Γ_without_the_longitudinal_shift_in_cm⁻¹": 506}, "notes_on_the_results": {"notes": ["Optical vibrations at Γ in cm⁻¹: 506 (×3). Its kinetic energy is 89% C and 11% Nb.", "Each element's frequency in cm⁻¹, if one of its atoms moved in every primitive cell, all in step, with the other atoms held, as a root mean square over sites and directions: Nb 171 and C 476. That leaves out the forces between an atom and its own copies, the nearest 3.2 Å away, so an atom that moved alone could be far faster. The root mean square of all the frequencies at Γ, with the three acoustic ones as zero, is 358 cm⁻¹."]}, "run_times": {"this_calculation": ["VASP, r²SCAN-L forces in one displaced cell for Γ phonons, 4 runs (2 atoms, 21×21×21 k-mesh): 50 to 90 s each on 16 vCPUs, summing to 4.5 min."]}}